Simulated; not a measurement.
{"formula": "Bi2IrS4Br", "space_group": "C2/m", "property": "one free layer's structure and bands, and the energy to peel it off the crystal", "method": {"name": "r²SCAN+rVV10, with HSE06 for the gap that is marked so", "program": "dft", "known_error": "In our tests its exfoliation energies lay within the wide scatter of measurements for three crystals and 35% under the one measurement for a fourth, the gaps of 11 monolayers were on average a fifth narrower than tunnelling spectra give on a substrate (which itself narrows them), and the ionisation energies of three dichalcogenides were within 0.15 eV of the usual values on a substrate, so that with the narrow gaps their affinities came out 0.4 to 0.6 eV too large, while wide-gap BN's ionisation energy was 1.5 eV too small. Those tests were all without HSE06."}, "notes": ["X lies along the layer's a, and Y along its b.", "The layer's other figures leave out spin–orbit coupling.", "The layer was relaxed with about 14 Å of vacuum between its images, keeping its symmetry, and wasn't tested for distortions or unstable vibrations. Its cell is converged to about 0.3% by its stress, with any steps made between relaxations in fixed cells.", "The space group and the ground state are the bulk crystal's, as are the sizes of the errors in the later notes, though their warnings about the method hold for the layer too."], "caution": "Some of these results are doubtful; see the notes after them.", "structure": {"free_layer": {"layer_group_in_its_standard_setting": "p2/m11", "cell": {"a": 3.71, "b": 11.363, "gamma": 90.0}, "columns": ["element", "x", "y", "height_Å"], "atoms": [["Bi", 0.0, 0.7245, -0.753], ["Bi", 0.0, 0.2755, 0.753], ["Ir", 0.5, 0.0, 0.0], ["S", 0.0, 0.9474, -1.436], ["S", 0.5, 0.1945, -0.818], ["S", 0.5, 0.8055, 0.818], ["S", 0.0, 0.0526, 1.436], ["Br", 0.5, 0.5, 0.0]], "relaxed_in": "r²SCAN+rVV10"}, "bulk_crystal": {"cell": {"a": 11.306, "b": 3.752, "c": 10.098, "beta": 115.67}, "sites": [["Bi", "4i", 0.184, 0, 0.7606], ["Ir", "2a", 0, 0, 0], ["S", "4i", 0.1555, 0, 0.2525], ["S", "4i", 0.3833, 0, 0.0343], ["Br", "2d", 0, 0.5, 0.5]], "relaxed_in": "r²SCAN+rVV10", "starting_structure": "a calculated one from the Open Quantum Materials Database"}}, "values": {"exfoliation_energy_meV_per_Å2": 42.4, "exfoliation_energy_meV_per_atom": 227, "layer_band_gap_eV": 1.0, "layer_gap_is_direct": null, "layer_least_direct_gap_eV": 1.07, "layer_least_direct_gap_at": "Y", "layer_band_gap_hse06_eV": 1.62, "layer_band_gap_with_spin_orbit_eV": 0.85, "layer_ionisation_energy_eV": 5.16, "layer_electron_affinity_eV": 4.16, "layer_magnetic_order": "none", "layer_thickness_between_outermost_nuclei_Å": 2.87, "layer_strain_when_freed_percent": {"least": -1.1, "greatest": -0.7}, "layer_spacing_in_the_crystal_Å": 4.5, "shortest_contact_between_layers_Å": 3.12}, "ground_state": {"method": "r²SCAN+rVV10", "program": "dft", "energy_above_hull_meV_per_atom": 57, "magnetic_order": "none"}, "notes_on_the_results": {"notes": ["The layer's gap comes out indirect, with its valence top at Y and its conduction bottom at Γ, but by under 0.1 eV, too little for the method to settle.", "In HSE06, by the DFT code, at the same positions and without spin–orbit coupling, the layer's gap is 1.62 eV, direct or nearly so. The crystal's gap in HSE06 is 1.45 eV.", "In the DFT code's r²SCAN+rVV10, the layer's gap is 0.85 eV with spin–orbit coupling and 1.00 eV without. The gaps alone don't show whether it has inverted the bands.", "The shortest contact between the crystal's layers is Bi–S, which may be partly a chemical bond, unlike those in the van der Waals crystals of our tests.", "The remaining notes are on the crystal's structure and ground state.", "In our tests on compounds of Rh, Ir, Pd, Pt or Au with oxygen or a halogen, so narrow a gap in r²SCAN+rVV10 was typically 45 to 65% narrower than HSE06's, which may itself be too wide."]}, "run_times": {"this_property": ["r²SCAN+rVV10 single point, 19 runs (8 atoms): from 18 s (24 k-points, cell with vacuum) to 35 s (216 k-points) on 4 vCPUs (Intel Xeon), summing to 8.4 min.", "r²SCAN+rVV10 single point, 2 runs (8 atoms, 216 k-points): 14 to 15 s each on 16 vCPUs (Intel Xeon).", "r²SCAN+rVV10 relaxation in a fixed cell, 4 runs (8 atoms, 24 k-points, cell with vacuum): from 10 s (4 steps) to 33 s (5 steps) on 16 vCPUs (Intel Xeon), summing to 70 s.", "r²SCAN+rVV10 single point with band energies, 4 runs (8 atoms, 12 k-points, cell with vacuum): from 13 s (bands at 82 k-points) to 18 s (bands at 44 k-points) on 16 vCPUs (Intel Xeon), summing to 60 s.", "HSE06 single point with band energies (8 atoms, 18 k-points, bands at 5 k-points, cell with vacuum): 22 s on 32 vCPUs (Intel Xeon).", "HSE06 single point with band energies (8 atoms, 100 k-points, bands at 8 k-points): 27 s on 16 vCPUs (Intel Xeon).", "r²SCAN+rVV10+SOC single point with band energies, 2 runs (8 atoms, 20 k-points, cell with vacuum): 19 s (with a search for the band edges over many further k-points) and 20 s (bands at 13 k-points) on 16 vCPUs (Intel Xeon).", "Together these used 1.8 vCPU-hours."]}}